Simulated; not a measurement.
{"formula": "CaRuF5", "space_group": "P2_1/c", "property": "relaxed structure and formation energy", "method": {"name": "r²SCAN", "program": "dft", "known_error": "On oxides and halides in our tests, it missed measured formation enthalpies by 0.07 eV per atom and volumes by 1% on average. Its competing phases and elements may have used any of our builds. Put on one zero, their energies agreed within 0.13 meV per atom in nine of ten, but about one magnetic run in fifty ended in another state."}, "notes": ["A learned potential took the relaxation's first steps, and DFT finished it. No distortion of lower symmetry was looked for, except any that an order of spins or orbitals brings, so the crystal may be unstable against one.", "The hull is built from a list of measured and predicted phases of these elements, in the same method. Most of those were relaxed by a learned potential and then loosely by DFT, which in a few left the potential's cell as it was.", "In our tests the cohesive energies of 22 transition metals missed by 0.4 eV per atom on average, and a compound carries its elements' errors in proportion.", "A label such as F1 counts that element's sites, in the structure's order.", "The formation energy is relative to fcc Ca, hcp Ru and F₂ molecules.", "Our list of phases has no other structure of this formula, so none was compared.", "The calculation leaves out spin–orbit coupling, which is strong on Ru, and can change or remove the moments, and with them the order and any gap.", "r²SCAN can choose the wrong magnetic order, or give one to a crystal that really has none."], "caution": "Some of these results are doubtful; see the notes after them.", "structure": {"cell": {"a": 5.458, "b": 10.388, "c": 7.608, "beta": 109.69}, "sites": [["Ca", "4e", 0.0371, 0.0204, 0.2573], ["Ru", "4e", 0.388, 0.2467, 0.6017], ["F", "4e", 0.0913, 0.1211, 0.5558], ["F", "4e", 0.1398, 0.1091, -0.0015], ["F", "4e", 0.3169, 0.6389, 0.3593], ["F", "4e", 0.3744, 0.1781, 0.3475], ["F", "4e", 0.3818, 0.6027, 0.7937]], "relaxed_in": "r²SCAN", "before_relaxation": {"source": "a guess, made by putting other elements into another crystal's structure, and relaxing or resizing it with learned potentials", "space_group": "P2_1/c", "cell": {"a": 5.533, "b": 10.287, "c": 7.548, "beta": 109.47}, "sites": [["Ca", "4e", 0.0313, 0.0207, 0.2547], ["Ru", "4e", 0.3905, 0.2466, 0.6003], ["F", "4e", 0.0981, 0.1184, 0.5543], ["F", "4e", 0.1363, 0.1097, 0.0003], ["F", "4e", 0.3203, 0.635, 0.3606], ["F", "4e", 0.3711, 0.183, 0.3446], ["F", "4e", 0.3712, 0.603, 0.8028]]}}, "values": {"formation_energy_eV_per_atom": -2.855, "energy_above_hull_meV_per_atom": 38, "cohesive_energy_eV_per_atom": 4.68, "band_gap_eV": 0.97, "gap_is_direct": true, "least_direct_gap_eV": 0.97, "density_g_per_cm3": 3.86, "volume_Å3_per_atom": 14.51, "magnetic_order": "antiferromagnetic", "kind_of_order_is_decided_in_this_method": false, "net_moment_μB_per_formula_unit": 0.0, "dimensions_of_bonding": 3, "is_polar": false, "nearest_neighbours_Å": {"Ru–F": 1.94, "Ca–F": 2.21}, "neighbours": {"Ca": "7 F at 2.21 to 2.43 Å", "Ru": "6 F at 1.94 to 2.05 Å [RuF₆ octahedron, angles 81 to 98°]", "F1 and F2": "1 Ru at 1.99 to 2.02 Å and 2 Ca at 2.29 to 2.43 Å", "F3 and F5": "1 Ru at 1.94 Å and 1 Ca at 2.21 Å", "F4": "2 Ru at 2.04 and 2.05 Å (137° apart) and 1 Ca at 2.39 Å"}, "shortest_distances_of_other_pairs_Å": {"Ca–Ru": 3.53, "Ru–Ru": 3.8, "Ca–Ca": 3.82}, "lowest_mixture_of_other_formulas": [{"formula": "CaRuF6", "space_group": "R-3", "share_of_atoms": 0.571, "formation_energy_eV_per_atom": -2.841, "structure_is_by_analogy": true}, {"formula": "Ca2RuF8", "space_group": "C2/m", "share_of_atoms": 0.393, "formation_energy_eV_per_atom": -3.232, "structure_is_by_analogy": true}, {"formula": "Ru", "share_of_atoms": 0.036}], "energy_above_that_mixture_meV_per_atom": 38}, "notes_on_the_results": {"notes": ["Through its 7 F, Ca shares edges with 2 Ca and 2 Ru, and corners with 4 Ru. Through its 6 F, Ru shares edges with 2 Ca, and corners with 4 Ca and 2 Ru (Ru–F–Ru 137°).", "The magnetic order is undecided, since the lowest states are too close to rank with confidence.", "The gap depends on the order: in r²SCAN and on the same k-points, another state, with a net moment of 0.5 μB per formula unit, has a gap that is 0.13 eV narrower.", "The band gap is direct, at a point near k = (0.2, 0, 0). The valence bands are as high at the zone-boundary point k = (0.5, 0, 0), to within 0.01 eV. The conduction bands are as low at Γ, to within 0.01 eV. Here k is in the reciprocal axes of the conventional cell.", "Without a U, the gap in r²SCAN of a compound with moments on an open d shell can be several times too narrow."]}, "run_times": {"relaxation_and_ground_state": ["The learned potential PET-MAD, first guess at the structure, which DFT may not use (28 atoms): 12 s on 4 vCPUs (Intel Xeon).", "r²SCAN single point, 22 runs: from 9 s (28 atoms, 48 k-points, light settings) to 65 s (28 atoms, 90 k-points, spin-polarised) on 16 vCPUs, summing to 9.6 min.", "r²SCAN relaxation (28 atoms, 48 k-points, spin-polarised, 5 steps): 33 s on 16 vCPUs (AMD EPYC).", "r²SCAN single point with band energies, 2 runs (28 atoms, 90 k-points, spin-polarised): 78 s (bands at 42 k-points) and 1.7 min (bands at 125 k-points) on 16 vCPUs (AMD EPYC).", "Together these used 3.5 vCPU-hours."]}}